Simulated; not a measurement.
{"defect": "a vacancy of O", "place": "4.1 Å from the electrode's outer plane at interface 1, in the orthorhombic Hf₀.₅Zr₀.₅O₂", "stack": "orthorhombic Hf₀.₅Zr₀.₅O₂ between W(001) electrodes", "series": ["A vacancy of O (3-fold in the interior), in a stack of orthorhombic Hf₀.₅Zr₀.₅O₂ between W(001) electrodes, by its depth"], "model": "The clean cell has 258 atoms and an area of 133 Å², with sides of 11.4 and 11.7 Å. It repeats the electrode and the oxide with no vacuum, so it's a shorted capacitor with two interfaces, whose outer planes of metal are 18.3 Å apart. The electrode is 6 atomic planes of bcc W(001). It's strained by +3.0% and −1.2% in the plane, to fit the oxide, which has r²SCAN's lattice. The oxide has its exact formula, with no further oxygen for the electrode. Its interior is polarised across the layers, from interface 2 towards interface 1, and its planes of Hf and Zr alternate. From interface 1 to 2, its planes of 10 cations have 10, 20, 20, 20, 20, 18 and 12 O atoms before, between and after them. At interface 2 the electrode has drawn O outwards, so that the oxide's outer layers there are rebuilt and have O vacancies of their own. The learned potential PET-MAD annealed its faces from 2200 K, with springs that kept the electrode whole and the layers from mixing. r²SCAN took the lowest of 3 such stacks, tried 14 local disturbances on it (none of the last round lowered it by over 0.06 eV), and relaxed its atoms and period. It is one model, and a real interface has many structures.", "method": "Plane-wave PAW DFT, with waves that fade out about a cutoff of 510 eV and end at 561, a shifted 2×2×1 k-mesh and 0.2 eV of Gaussian smearing, extrapolated to none. The meta-GGA r²SCAN and the screened hybrid HSE06 each relaxed all the atoms, and the meta-GGA LAK is a single point on r²SCAN's structures. Each functional's last run had a search for lower electronic states, and a free spin unless a note says otherwise. A hybrid gives the oxide the widest gap of these, and is the least suited to the metal. The learned potential PET-MAD relaxed 8 starts at this site. r²SCAN relaxed 3 of the resulting forms and the unrelaxed site, and then the lowest with its ions moved as for a higher and a lower charge. HSE06 began from r²SCAN's lowest, from any near rival of another charge, from the unrelaxed site, and with those moves if a level lay near the Fermi level. Before r²SCAN's lowest form was chosen, another learned potential relaxed 64 distortions of the best so far, which gave no new form to try. The lattice is the clean stack's. Every formation energy includes r²SCAN's step to a 4×4×1 mesh, which is −0.00 eV. The oxide's band edges are its bulk's in the same functional, lined up by the potential at its inner atoms. The cell is neutral, so any charge on the defect comes from the electrodes, whose Fermi level sets it. Every value is for this cell's 7.5 × 10¹³ defects per cm², with no correction to a lone defect. Inside the oxide that density favours smaller charges, lowers a positive defect's levels and raises a negative one's. No value has vibrations or temperature.", "known_errors": "Against 10 measured barriers for electrons, in stacks with stoichiometric interfaces, HSE06 was 1.34 eV off on average (42% of their size), mostly too low. That failed our check, as it did no better between like cases than predicting no change. Against 8 measured barriers for electrons, in stacks with oxidised interfaces, HSE06 was 0.80 eV off on average (25% of their size), mostly too low. That failed our check, as it did no better between like cases than predicting no change. A defect's shift of the barrier had the measured sign in 9 of 9 cases in HSE06, as a median over sites, though 7 of those medians were under 0.1 eV. No formation energy or size of a shift was checked. Where this model's barriers differ from a real gate's, a defect inside the oxide can take another charge there, and its energy differs by about its charge times that. In r²SCAN, doubling the cell's area (at one k-point) lowered the formation energies of charged defects inside the oxide by 0.07 to 0.21 eV in HfO₂ (four cases, averaging 3.5% of their mean size) and by 0.4 to 0.5 eV in SiO₂ (three, 23%). It moved two in amorphous Al₂O₃ by −0.1 and +0.7 eV, the second of which had rebuilt the small cell's glass, and two at an interface by up to 0.06 eV. A harder search, from other random starts, agreed within 0.02 eV in 22 of 23 sampled cases, and lowered one O vacancy in a glass by 1.4 eV (23%). Both used only PET-MAD. Further starts from another learned potential lowered 5 of 50 cases by over 0.1 eV, by a median of 0.4 eV (19%) and up to 4.8, and the method says whether this case had those. No search annealed, so a lower form can still be missed, above all in a glass.", "conventions": "A formation energy exchanges atoms with O₂ molecules. Edges and peaks count from the Fermi level, and the near atoms' places from the defect, with z rising through the oxide from interface 1 to 2. The barrier runs from the Fermi level to the oxide's conduction edge, and HSE06's is for its own relaxed stack. The bands' shift fades towards a far electrode because the two are shorted. The barrier's shift follows that of the bands back to the nearer interface, and a positive one raises the electrode's effective work function. A peak is one in the density of Kohn–Sham states on the oxide's atoms near the defect, between −5 and +2.8 eV, and isn't a charge transition level. An orbital of both spins that lay wholly on those atoms would count as two states. The energy of moving this site's O atom elsewhere is the vacancy's formation energy plus that of the O in its new place, in a separate cell with r²SCAN's structure, so the two don't interact. A negative scavenging energy means that the electrode's interior would take it. An O that is added at the interface often takes another's site and pushes that one along it or into the oxide, so its energy depends on this model's structure.", "the_site_in_the_clean_stack_in_r²SCAN": [{"atom": "O113", "bonds_angstrom": ["Zr 2.05", "Zr 2.10", "Hf 2.15"], "bader_charge": -1.35}], "formation_energy_eV": {"HSE06": 6.19, "LAK": 6.31, "r²SCAN": 6.42}, "scavenging_energies_eV": {"between the electrode's inner atoms": {"HSE06": 6.24, "LAK": 6.31, "r²SCAN": 6.03}}, "moving_its_O_to_the_nearer_interface_eV": {"HSE06": 1.52, "LAK": 1.55, "r²SCAN": 1.34}, "electron_barrier_of_the_clean_interface_eV": {"HSE06": 1.14, "LAK": 0.78, "r²SCAN": 0.76}, "shift_of_that_barrier_eV": {"HSE06": 0.0, "LAK": 0.0, "r²SCAN": -0.01}, "agreement_of_the_functionals": {"formation_energy": "the same sign in all, with a spread of 0.23 eV, or 4% of its mean size", "shift_of_the_barrier": "within 0.02 eV of zero in all, with a spread of 0.01 eV"}, "relaxed_structure": {"HSE06": {"bonds_angstrom": {"Zr125": {"O115": 2.02, "O145": 2.11, "O133": 2.15, "O108": 2.2, "O104": 2.22, "O138": 2.27}, "Zr124": {"O144": 2.08, "O103": 2.08, "O100": 2.15, "O130": 2.17, "O114": 2.2, "O134": 2.32}, "Hf94": {"O84": 2.03, "O100": 2.1, "O85": 2.11, "W71": 3.09, "W72": 3.31, "Hf95": 3.4}}, "distances_across_the_vacancy_angstrom": {"Zr124–Hf94": {"now": 3.43, "clean": 3.4}, "Zr125–Zr124": {"now": 3.66, "clean": 3.7}, "Zr125–Hf94": {"now": 3.78, "clean": 3.72}}, "largest_move_of_a_host_atom_angstrom": {"within 5 Å": 0.15, "beyond": 0.07}, "near_atoms_angstrom": {"Zr125": [1.78, 0.34, 0.92], "Zr124": [-1.71, -0.77, 0.85], "Hf94": [-0.59, 0.78, -2.0], "O100": [-2.15, 0.75, -0.6], "O104": [2.18, -1.39, -0.41], "O114": [-0.99, -2.49, -0.32], "O144": [-0.53, -0.79, 2.56], "O115": [1.5, 2.27, 0.38], "O84": [1.37, 1.28, -2.03], "Hf95": [0.72, -2.32, -1.54], "O145": [1.18, 1.19, 2.76], "O130": [-2.34, 0.9, 2.09], "O105": [-0.94, 3.14, -0.14], "O133": [2.11, -1.4, 2.13], "O108": [3.47, 0.92, -0.37], "O103": [-3.42, -1.43, -0.15], "Hf154": [-0.73, 1.25, 3.46], "O85": [-1.09, 2.78, -2.42], "O138": [3.61, 0.77, 2.18], "W71": [-0.42, -1.55, -4.02], "O134": [-3.32, -1.6, 2.3], "W72": [-2.92, -0.5, -3.99]}}, "r²SCAN": {"bonds_angstrom": {"Zr125": {"O115": 2.02, "O145": 2.14, "O133": 2.15, "O104": 2.21, "O108": 2.22, "O138": 2.27}, "Zr124": {"O144": 2.08, "O103": 2.08, "O100": 2.16, "O130": 2.18, "O114": 2.2, "O134": 2.32}, "Hf94": {"O84": 2.03, "O100": 2.1, "O85": 2.1, "W71": 3.12, "W72": 3.29, "Hf95": 3.39}}, "distances_across_the_vacancy_angstrom": {"Zr124–Hf94": {"now": 3.44, "clean": 3.41}, "Zr125–Zr124": {"now": 3.65, "clean": 3.7}, "Zr125–Hf94": {"now": 3.81, "clean": 3.73}}, "largest_move_of_a_host_atom_angstrom": {"within 5 Å": 0.15, "beyond": 0.08}}}, "other_minima_without_the_electronic_search": {"HSE06": [{"eV_higher": 0.24}], "r²SCAN": [{"eV_higher": 0.28}, {"eV_higher": 0.33}]}, "electrons": {"HSE06": {"oxide_edges_nearest_the_defect_in_the_clean_stack_eV": {"valence": -4.36, "conduction": 1.2}, "those_edges_as_the_layer_of_defects_shifts_them_eV": {"valence": -4.37, "conduction": 1.2}, "peaks_that_it_adds_in_that_gap": [{"eV": -1.14, "state": "filled", "states_on_the_near_atoms": 1.2, "mostly_on": ["Zr124", "Zr125", "Hf94"]}, {"eV": 1.07, "state": "empty", "states_on_the_near_atoms": 1.7, "mostly_on": ["Zr125", "Zr124"]}], "bader_electrons_gained_by_the_electrode": -0.02, "bader_charges": {"Zr125": 2.4, "Zr124": 2.24, "Hf94": 1.89}, "their_changes_from_the_clean_stack": {"Zr125": -0.33, "Zr124": -0.5, "Hf94": -0.36}, "spin_on_the_near_atoms_muB": 0.0, "shift_of_the_oxide's_bands_eV_by_distance_from_that_interface": {"4 Å": 0.0, "7 Å": 0.0, "10 Å": 0.0, "12 Å": -0.01, "14 Å": -0.01}}, "LAK": {"oxide_edges_nearest_the_defect_in_the_clean_stack_eV": {"valence": -3.72, "conduction": 0.86}, "those_edges_as_the_layer_of_defects_shifts_them_eV": {"valence": -3.73, "conduction": 0.85}, "peaks_that_it_adds_in_that_gap": [{"eV": -1.03, "state": "filled", "states_on_the_near_atoms": 1.3, "mostly_on": ["Zr124", "Zr125", "Hf94"]}, {"eV": 0.7, "state": "empty", "states_on_the_near_atoms": 1.2, "mostly_on": ["Zr125", "Zr124"]}], "bader_electrons_gained_by_the_electrode": -0.01, "bader_charges": {"Zr125": 2.37, "Zr124": 2.19, "Hf94": 1.94}, "their_changes_from_the_clean_stack": {"Zr125": -0.36, "Zr124": -0.54, "Hf94": -0.33}, "spin_on_the_near_atoms_muB": 0.0, "shift_of_the_oxide's_bands_eV_by_distance_from_that_interface": {"4 Å": 0.0, "7 Å": -0.01, "10 Å": 0.0, "12 Å": 0.0, "14 Å": 0.0}}, "r²SCAN": {"oxide_edges_nearest_the_defect_in_the_clean_stack_eV": {"valence": -3.62, "conduction": 0.83}, "those_edges_as_the_layer_of_defects_shifts_them_eV": {"valence": -3.63, "conduction": 0.82}, "peaks_that_it_adds_in_that_gap": [{"eV": -0.94, "state": "filled", "states_on_the_near_atoms": 1.4, "mostly_on": ["Zr124", "Zr125", "Hf94"]}, {"eV": 0.66, "state": "empty", "states_on_the_near_atoms": 1.6, "mostly_on": ["Zr125", "Zr124"]}], "bader_electrons_gained_by_the_electrode": -0.02, "bader_charges": {"Zr125": 2.34, "Zr124": 2.21, "Hf94": 1.84}, "their_changes_from_the_clean_stack": {"Zr125": -0.35, "Zr124": -0.48, "Hf94": -0.35}, "spin_on_the_near_atoms_muB": 0.0, "shift_of_the_oxide's_bands_eV_by_distance_from_that_interface": {"4 Å": -0.01, "7 Å": -0.01, "10 Å": -0.01, "12 Å": -0.01, "14 Å": -0.01}}}, "run_times": ["search of the defect's forms with the learned potential PET-MAD, 3 runs (257 to 259 atoms): 335 to 577 s each on 16 vCPUs (AMD EPYC).", "relaxation with r²SCAN, 16 runs (258 to 259 atoms): 137 to 1,366 s each on 16 vCPUs (AMD EPYC, Intel Xeon).", "single point with r²SCAN, 10 runs (257 to 259 atoms): 298 to 1,481 s each on 32 vCPUs (AMD EPYC, Intel Xeon).", "relaxation with r²SCAN, 6 runs (257 atoms): 518 to 2,164 s each on 32 vCPUs (AMD EPYC, Intel Xeon).", "relaxations with a learned potential, and not DFT, 3 runs (257 to 259 atoms): 5 to 14 s each on one shared H100.", "single point with HSE06, 2 runs (258 to 259 atoms): 244 to 408 s each on one H100.", "relaxation with HSE06, 7 runs (257 to 258 atoms): 38 to 160 s each on one H200.", "single point with HSE06, 5 runs (257 to 259 atoms): 193 to 251 s each on one H200.", "single point with LAK, 6 runs (257 to 259 atoms): 1,555 to 5,420 s each on 32 vCPUs (AMD EPYC, Intel Xeon).", "survey of an interstitial's places with the learned potential PET-MAD, 2 runs (259 atoms): 132 to 194 s each on 16 vCPUs (AMD EPYC).", "single point with PBEsol, 3 runs (258 to 259 atoms): 696 to 1,032 s each on 32 vCPUs (AMD EPYC, Intel Xeon)."]}